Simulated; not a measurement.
{"formula": "Ta4Ru5In", "space_group": "P4/mmm", "property": "Bader charges", "method": {"name": "r²SCAN, with Bader's analysis of the density", "program": "our DFT code", "known_error": "In our tests on over 100 crystals, our DFT code's and VASP's mean charges of an element differed by 0.01 e in the median, and by about 0.3 e at most, in perchlorates, where our DFT code's match a calculation with all the electrons."}, "notes": ["Sites are numbered by element in the order of the structure's list, and are given only where an element's atoms differ by 0.05 e or more.", "A Bader charge is not an oxidation state: in a salt it's usually smaller, and in an alloy it also counts how the atoms share the space.", "Our own script averages the atoms' charges, and gives any maximum of the density on a bond between two like atoms of a non-metal or metalloid to those atoms.", "Electrons between the atoms, as in an electride, count as an atom's unless the density has a maximum there.", "The values leave out spin–orbit coupling.", "The remaining notes are on the crystal's structure and ground state.", "The magnetic orders were compared without spin–orbit coupling, which is strong on Ru, and can change which is lowest.", "r²SCAN can give a metal moments that are too large, or that the real one lacks, and can choose the wrong order."], "caution": "The crystal's structure or ground state is in some doubt; see the notes after the results.", "structure": {"cell": {"a": 3.182, "c": 15.712}, "sites": [["Ta", "2g", 0, 0, 0.0988], ["Ta", "2g", 0, 0, 0.2984], ["Ru", "1c", 0.5, 0.5, 0], ["Ru", "2h", 0.5, 0.5, 0.1982], ["Ru", "2h", 0.5, 0.5, 0.3906], ["In", "1b", 0, 0, 0.5]], "relaxed_in": "r²SCAN", "starting_structure": "a calculated one from the Alexandria database"}, "values": {"mean_charges_e": {"Ta": 1.26, "Ru": -1.1, "In": 0.46}, "charges_of_unlike_sites_e": {"Ta1": 1.2, "Ta2": 1.32, "Ru1": -1.2, "Ru2": -1.16, "Ru3": -0.98}, "mean_basin_volumes_Å3": {"Ta": 13.3, "Ru": 18.0, "In": 15.7}}, "ground_state": {"method": "r²SCAN", "program": "our DFT code", "energy_above_hull_meV_per_atom": 60, "magnetic_order": "ferromagnetic", "kind_of_order_is_decided_in_this_method": false}, "notes_on_the_results": {"notes": ["The remaining notes are on the crystal's structure and ground state.", "The magnetic order is undecided, since the lowest states are too close to rank with confidence."]}, "run_times": {"this_property": ["Our DFT code, r²SCAN single point with Bader charges (10 atoms, 576 k-points, spin-polarised): 31 s on 16 vCPUs (AMD EPYC)."]}}